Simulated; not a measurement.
{"formula": "Sr6YAl(BO3)6", "space_group": "R-3", "property": "Raman spectrum", "method": {"name": "harmonic modes at Γ, from force constants, Born charges and Raman tensors by perturbation theory in r²SCAN, with Placzek's formula for a powder's areas at 532 nm and 300 K, off resonance", "program": "The DFT code, with our own scripts for the modes, their symmetries and their areas", "known_error": "In our tests on 40 insulators, half of 110 measured Raman lines were met within 1.4%, and nine in ten within 7%; the line of largest area was the one that is measured strongest in 8 of 10 crystals (whose spectra we took from memory), and no efficiency was set against a measured one."}, "notes": ["Strongest means of largest area. Widths aren't calculated, and a narrow line may stand taller.", "Only a few kinds of bond are examined in naming a mode's motion, so it may also stretch others.", "The remaining notes are on the crystal's structure and ground state.", "The gap in r²SCAN is typically 20 to 30% too narrow, by our tests."], "values": {"lines_allowed_by_symmetry": 30, "strongest_line_cm-1": 950, "strongest_line_percent_of_area": 26, "strongest_line_efficiency_1e-9_per_cm_per_sr": 22, "total_efficiency_1e-9_per_cm_per_sr": 84, "lines": [{"frequency_cm-1": 96, "symmetry": "Ag", "area_percent_of_strongest": 4, "kinetic_energy_and_motion": "Sr 87%"}, {"frequency_cm-1": 105, "symmetry": "Eg", "area_percent_of_strongest": 4, "kinetic_energy_and_motion": "Sr 96%"}, {"frequency_cm-1": 117, "symmetry": "Ag", "area_percent_of_strongest": 4, "kinetic_energy_and_motion": "Sr 79%, O 20%"}, {"frequency_cm-1": 137, "symmetry": "Eg", "area_percent_of_strongest": 6, "kinetic_energy_and_motion": "Sr 93%"}, {"frequency_cm-1": 145, "symmetry": "Ag", "area_percent_of_strongest": 7, "kinetic_energy_and_motion": "Sr 93%"}, {"frequency_cm-1": 162, "symmetry": "Ag", "area_percent_of_strongest": 19, "kinetic_energy_and_motion": "O 76%, Sr 15%; shifts BO₃ groups"}, {"frequency_cm-1": 174, "symmetry": "Eg", "area_percent_of_strongest": 8, "kinetic_energy_and_motion": "Sr 91%"}, {"frequency_cm-1": 201, "symmetry": "Eg", "area_percent_of_strongest": 17, "kinetic_energy_and_motion": "O 82%; shifts BO₃ groups"}, {"frequency_cm-1": 217, "symmetry": "Ag", "area_percent_of_strongest": 1, "kinetic_energy_and_motion": "O 81%, Sr 15%"}, {"frequency_cm-1": 219, "symmetry": "Eg", "area_percent_of_strongest": 30, "kinetic_energy_and_motion": "O 90%; turns BO₃ groups"}, {"frequency_cm-1": 234, "symmetry": "Eg", "area_percent_of_strongest": 27, "kinetic_energy_and_motion": "O 92%; turns BO₃ groups"}, {"frequency_cm-1": 238, "symmetry": "Ag", "area_percent_of_strongest": 2, "kinetic_energy_and_motion": "O 86%"}, {"frequency_cm-1": 261, "symmetry": "Eg", "area_percent_of_strongest": 3, "kinetic_energy_and_motion": "O 81%; shifts BO₃ groups"}, {"frequency_cm-1": 301, "symmetry": "Ag", "area_percent_of_strongest": 11, "kinetic_energy_and_motion": "O 82%; shifts BO₃ groups"}, {"frequency_cm-1": 326, "symmetry": "Eg", "area_percent_of_strongest": 5, "kinetic_energy_and_motion": "O 87%; shifts BO₃ groups"}, {"frequency_cm-1": 345, "symmetry": "Ag", "area_percent_of_strongest": 13, "kinetic_energy_and_motion": "O 88%"}, {"frequency_cm-1": 354, "symmetry": "Eg", "area_percent_of_strongest": 55, "kinetic_energy_and_motion": "O 95%; turns BO₃ groups"}, {"frequency_cm-1": 437, "symmetry": "Ag", "area_percent_of_strongest": 5, "kinetic_energy_and_motion": "O 88%; turns BO₃ groups"}, {"frequency_cm-1": 587, "symmetry": "Eg", "area_percent_of_strongest": 9, "kinetic_energy_and_motion": "O 91%; bends BO₃ groups"}, {"frequency_cm-1": 596, "symmetry": "Ag", "area_percent_of_strongest": 3, "kinetic_energy_and_motion": "O 93%; bends BO₃ groups"}, {"frequency_cm-1": 608, "symmetry": "Eg", "area_percent_of_strongest": 2, "kinetic_energy_and_motion": "O 90%; bends BO₃ groups"}, {"frequency_cm-1": 617, "symmetry": "Ag", "area_percent_of_strongest": 10, "kinetic_energy_and_motion": "O 86%; bends BO₃ groups"}, {"frequency_cm-1": 764, "symmetry": "Eg", "area_percent_of_strongest": 5, "kinetic_energy_and_motion": "B 77%, O 23%; bends BO₃ groups"}, {"frequency_cm-1": 771, "symmetry": "Ag", "area_percent_of_strongest": 7, "kinetic_energy_and_motion": "B 74%, O 26%; bends BO₃ groups"}, {"frequency_cm-1": 934, "symmetry": "Eg", "area_percent_of_strongest": 3, "kinetic_energy_and_motion": "O 99%; stretches B–O symmetrically"}, {"frequency_cm-1": 950, "symmetry": "Ag", "area_percent_of_strongest": 100, "kinetic_energy_and_motion": "O 98%; stretches B–O symmetrically"}, {"frequency_cm-1": 1212, "symmetry": "Eg", "area_percent_of_strongest": 10, "kinetic_energy_and_motion": "B 75%, O 25%; stretches B–O antisymmetrically"}, {"frequency_cm-1": 1280, "symmetry": "Ag", "area_percent_of_strongest": 2, "kinetic_energy_and_motion": "B 73%, O 27%; stretches B–O antisymmetrically"}, {"frequency_cm-1": 1286, "symmetry": "Eg", "area_percent_of_strongest": 4, "kinetic_energy_and_motion": "B 73%, O 27%; stretches B–O antisymmetrically"}, {"frequency_cm-1": 1338, "symmetry": "Ag", "area_percent_of_strongest": 6, "kinetic_energy_and_motion": "B 68%, O 32%; stretches B–O antisymmetrically"}], "optical_modes_by_where_symmetry_allows_them": {"Raman": "15Ag + 15Eg", "infrared": "16Au + 16Eu"}, "mean_electronic_permittivity": 3.01}, "structure": {"cell": {"a": 12.164, "c": 9.089}, "sites": [["Sr", "18f", 0.042, 0.4725, 0.3045], ["Y", "3a", 0, 0, 0], ["Al", "3b", 0, 0, 0.5], ["B", "18f", 0.0573, 0.1901, 0.244], ["O", "18f", 0.0088, 0.2633, 0.195], ["O", "18f", 0.0312, 0.8701, 0.151], ["O", "18f", 0.0413, 0.1494, 0.3884]], "relaxed_in": "r²SCAN", "starting_structure": "a calculated one from the Materials Cloud three-dimensional crystals database, as copied in the data set Massive Atomic Diversity"}, "ground_state": {"method": "r²SCAN", "program": "dft", "energy_above_hull_meV_per_atom": 0, "magnetic_order": "none"}, "notes_on_the_results": {"notes": ["In the vibration at 950 cm⁻¹, with the largest move of an atom taken as 0.1 Å, the first-order changes of length include +0.08 to +0.11 Å for B–O (1.37 to 1.39 Å long, and changing most at 1.39), −0.08 Å for Al–O (1.92 Å long), −0.04 Å for Y–O (2.26 Å long) and −0.06 to +0.01 Å for Sr–O (2.52 to 2.83 Å long, and changing most at 2.63).", "For the three strongest lines, the sites with at least 15% of the kinetic energy are: O3 (39%), O2 (31%) and O1 (28%) in the Ag line at 950 cm⁻¹; O2 (82%) in the Eg line at 354 cm⁻¹; O1 (42%), O3 (30%) and O2 (18%) in the Eg line at 219 cm⁻¹. An element's sites are numbered in the structure's order.", "A separate calculation of its harmonic spectrum, by frozen waves, found no imaginary mode at its own wavevectors."]}, "run_times": {"this_property": ["r²SCAN DFPT Γ-point phonons, permittivity and Born charges with their ground state (32 atoms, 3×3×3 k-mesh, further k-points of its own for the field's response): 59 s on 16 vCPUs (AMD EPYC).", "r²SCAN DFPT Raman tensors and χ⁽²⁾ with their ground state (32 atoms, 2×2×2 k-mesh, 3×3×3 k-mesh for the density and further k-points of its own for the field's response): 55 s on 16 vCPUs (AMD EPYC).", "Together these used 30 vCPU-minutes."]}}